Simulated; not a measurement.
{"material": "amorphous Zr₉₁La₉ oxide", "family": "optical oxide films and glasses", "design": {"base": "Zr", "second": "La", "second_percent": 9, "third": null, "third_percent": 0, "fourth": null, "fourth_percent": 0}, "nominal_atomic_percent": {"La": 3.05, "O": 66.16, "Zr": 30.8}, "method": "One cell of this glass, which learned potentials quenched from the melt and DFT then relaxed. One cell's values scatter about the glass's. Springs kept the hot anions from pairing. So fast a quench leaves more disorder than a real glass has, and the composition may really crystallise or unmix. VASP then calculated the cells in r²SCAN+rVV10 at one k-point, without spin. A cell counts as relaxed if no force is over 0.15 eV/Å. A learned potential proposes how the ions follow a strain or a field, and directions in which it slides are pinned. That can leave one cell's modulus a fifth too high. The moduli are Voigt's averages, an upper bound. Neighbours are counted within 1.32 times the cation's usual distance to its three nearest anions, and their means are over the cations. The mean bond length averages each kind of bond's median. The formation energy is from the elements' crystals and molecules, whose runs had their own cutoff and k-meshes, with no correction. The electrons' responses are plain r²SCAN's. The spectrum is of independent electrons on a finer mesh, with the empty bands raised by HSE06's shift. Tauc's line is fitted where α is 30,000 to 200,000 per cm, and no gap is given where it ends well below the cells' lowest transitions. The index is at 633 nm, from ε∞ in a finite field, with that spectrum's dispersion.", "check_against_measurements": {"summary": "Against measurements on dense films and bulk glasses of oxides and oxynitrides, this method's mean error, and its root-mean-square error in a change, were: density 1% low and 5% (45 cases); Young's modulus 18% low and 21% (29 cases); index 1% high and 3% (34 cases); dielectric constant κ 3% low and 37% (76 cases); Tauc gap 13% low and 23% (31 cases, and 1 with no value). Over amorphous materials of all sorts, they were 1% high and 2% for 50 bond lengths, and 1% high and 13% for 53 coordination numbers. No formation energy or thermal conductivity was compared.", "properties": {"density": {"bar": "met", "least_change_taken_as_resolved": "12%"}, "Young's modulus": {"bar": "missed, with an error in a change of 21% (23% among films), against a bar of 11% and 64% for predicting no change", "least_change_taken_as_resolved": "26%"}, "refractive index": {"bar": "missed, with an error in a change of 4.1% among films, against a bar of 3.5% and 19% for predicting no change", "least_change_taken_as_resolved": "7%"}, "dielectric constant κ": {"bar": "missed, with an error in a change of 37% (45% among films), against a bar of 15% and 90% for predicting no change", "least_change_taken_as_resolved": "57%"}, "Tauc gap": {"bar": "missed, with an error in a change of 23%, against a bar of 9% and 39% for predicting no change", "least_change_taken_as_resolved": "26%"}, "mean bond length": {"bar": "missed, with an error in a change of 2.7% among films, against a bar of 2% and 22% for predicting no change", "least_change_taken_as_resolved": "4%"}, "mean coordination number": {"bar": "missed, with an error in a change of 13% (15% among films), against a bar of 10% and 69% for predicting no change", "least_change_taken_as_resolved": "17%"}}}, "known_limit": "In the comparison with measurements, five of nine films with much La or Zr had a calculated κ of 1.6 to 1.8 times the measured one, though two of LaLuO₃ had a third too little. So a rise in κ that comes from adding either may not be real.", "atoms_in_the_cell": {"La": 4, "O": 66, "Zr": 30}, "density_g_per_cm3": 5.694, "youngs_modulus_gpa": 100.743, "mean_coordination": 6.765, "mean_bond_length_angstrom": 2.208, "formation_energy_ev_per_atom": -3.683, "static_dielectric_constant": 24.386, "refractive_index": 2.195, "tauc_gap_ev": 5.021, "bulk_modulus_gpa": 123.832, "shear_modulus_gpa": 36.918, "electronic_dielectric_constant": 4.653, "hse06_gap_between_levels_at_gamma_ev": 4.948, "failures": [], "structure_from_the_learned_potential": {"cubic_cell_side_angstrom": 10.838, "positions_angstrom": {"La": [[1.811, 6.506, 9.739], [7.884, 8.118, 5.014], [8.792, 0.742, 6.447], [5.767, 2.875, 3.866]], "O": [[0.95, 5.035, 6.347], [7.977, 1.368, 3.929], [0.294, 8.716, 1.639], [10.262, 7.755, 9.877], [4.984, 6.288, 7.375], [1.662, 7.815, 7.383], [7.267, 0.944, 8.263], [1.854, 9.445, 9.479], [7.725, 3.529, 7.164], [1.485, 2.54, 7.113], [4.225, 8.516, 3.178], [3.181, 0.145, 0.215], [8.242, 4.064, 3.558], [1.842, 10.303, 2.651], [6.623, 9.712, 3.227], [2.753, 1.775, 5.023], [5.385, 10.069, 8.863], [5.332, 8.087, 5.464], [9.979, 3.237, 1.818], [1.06, 8.661, 4.451], [5.452, 2.672, 8.595], [0.315, 10.783, 7.102], [6.524, 6.908, 3.335], [9.754, 3.089, 5.664], [8.819, 9.619, 8.296], [3.699, 6.193, 2.485], [6.613, 4.896, 9.005], [3.938, 4.447, 4.538], [3.594, 4.086, 7.244], [3.933, 5.293, 10.079], [3.523, 2.813, 2.313], [5.871, 4.507, 1.84], [3.595, 10.041, 6.182], [9.307, 9.894, 5.076], [6.337, 10.651, 5.882], [1.429, 4.09, 9.206], [5.421, 2.386, 6.069], [3.354, 1.114, 8.1], [7.903, 9.234, 0.698], [2.587, 8.284, 0.738], [7.092, 7.872, 9.191], [5.623, 10.269, 0.725], [9.006, 8.46, 2.922], [9.814, 5.854, 1.562], [10.558, 10.764, 10.177], [8.218, 3.562, 0.053], [10.084, 7.873, 6.981], [2.971, 6.881, 5.309], [1.153, 6.343, 3.46], [7.549, 6.655, 0.891], [1.09, 3.396, 3.704], [9.589, 0.539, 2.062], [4.251, 0.6, 3.169], [4.012, 2.781, 10.737], [3.806, 7.778, 8.927], [1.017, 1.471, 1.111], [6.325, 4.899, 5.184], [1.85, 5.078, 0.9], [9.667, 6.235, 4.915], [6.407, 1.828, 1.782], [9.677, 2.403, 8.971], [9.805, 5.339, 8.465], [0.287, 0.925, 4.22], [8.02, 0.901, 10.746], [7.775, 6.374, 6.732], [5.11, 7.688, 0.261]], "Zr": [[8.775, 7.05, 8.29], [4.579, 1.265, 1.154], [4.038, 9.288, 10.316], [7.934, 4.759, 1.599], [10.789, 3.75, 7.856], [6.304, 8.151, 1.777], [9.408, 7.775, 1.031], [2.077, 0.663, 6.572], [5.673, 4.312, 7.07], [7.579, 0.233, 1.988], [7.35, 10.036, 9.587], [4.953, 9.972, 4.475], [2.346, 3.81, 5.51], [2.074, 1.455, 3.076], [5.37, 0.844, 7.409], [3.938, 4.575, 1.179], [8.442, 4.775, 5.519], [9.921, 1.743, 0.194], [7.503, 2.925, 9.123], [1.281, 10.251, 0.526], [2.318, 7.945, 2.726], [10.552, 9.823, 3.492], [9.703, 2.344, 3.651], [0.566, 4.843, 2.315], [0.114, 9.281, 8.429], [3.189, 3.043, 8.887], [5.516, 6.528, 9.371], [0.666, 6.977, 5.62], [3.721, 7.934, 6.851], [4.76, 6.345, 4.237]]}}, "structure_relaxed_by_dft": {"cubic_cell_side_angstrom": 10.824, "positions_angstrom": {"La": [[1.789, 6.488, 9.722], [7.86, 8.122, 5.019], [8.772, 0.753, 6.459], [5.772, 2.865, 3.865]], "O": [[0.954, 5.04, 6.351], [7.978, 1.359, 3.931], [0.299, 8.694, 1.663], [10.264, 7.723, 9.881], [4.974, 6.282, 7.357], [1.656, 7.838, 7.37], [7.232, 0.932, 8.271], [1.864, 9.461, 9.466], [7.704, 3.507, 7.14], [1.47, 2.536, 7.074], [4.235, 8.504, 3.159], [3.177, 0.141, 0.236], [8.239, 4.05, 3.555], [1.846, 10.28, 2.661], [6.607, 9.709, 3.211], [2.775, 1.79, 5.005], [5.348, 10.029, 8.82], [5.324, 8.09, 5.454], [9.965, 3.229, 1.818], [1.062, 8.65, 4.455], [5.428, 2.679, 8.585], [0.294, 10.79, 7.112], [6.53, 6.898, 3.33], [9.752, 3.088, 5.669], [8.809, 9.594, 8.317], [3.701, 6.187, 2.486], [6.609, 4.889, 8.987], [3.947, 4.438, 4.527], [3.587, 4.075, 7.223], [3.933, 5.252, 10.05], [3.535, 2.818, 2.305], [5.863, 4.517, 1.833], [3.598, 10.056, 6.162], [9.307, 9.878, 5.098], [6.343, 10.629, 5.871], [1.429, 4.081, 9.184], [5.417, 2.376, 6.06], [3.338, 1.122, 8.072], [7.896, 9.22, 0.696], [2.568, 8.269, 0.73], [7.07, 7.863, 9.179], [5.635, 10.26, 0.671], [8.981, 8.477, 2.92], [9.789, 5.854, 1.586], [10.552, 10.754, 10.17], [8.223, 3.571, 0.038], [10.066, 7.854, 6.981], [2.972, 6.876, 5.308], [1.165, 6.324, 3.473], [7.532, 6.649, 0.873], [1.083, 3.386, 3.701], [9.609, 0.532, 2.077], [4.239, 0.597, 3.146], [3.999, 2.764, 10.734], [3.779, 7.748, 8.915], [1.033, 1.476, 1.119], [6.326, 4.9, 5.169], [1.842, 5.098, 0.904], [9.654, 6.229, 4.898], [6.416, 1.825, 1.781], [9.66, 2.386, 8.939], [9.765, 5.314, 8.444], [0.311, 0.918, 4.247], [8.026, 0.895, 10.744], [7.754, 6.358, 6.733], [5.082, 7.668, 0.261]], "Zr": [[8.759, 7.041, 8.291], [4.589, 1.256, 1.147], [4.013, 9.272, 10.291], [7.918, 4.75, 1.594], [10.773, 3.736, 7.832], [6.286, 8.134, 1.771], [9.396, 7.768, 1.035], [2.052, 0.668, 6.533], [5.657, 4.311, 7.051], [7.596, 0.229, 1.987], [7.307, 10.017, 9.584], [4.953, 9.966, 4.464], [2.347, 3.81, 5.494], [2.091, 1.449, 3.059], [5.344, 0.83, 7.392], [3.927, 4.568, 1.181], [8.434, 4.774, 5.514], [9.915, 1.741, 0.183], [7.492, 2.934, 9.102], [1.283, 10.235, 0.54], [2.314, 7.935, 2.725], [10.538, 9.816, 3.506], [9.707, 2.337, 3.653], [0.557, 4.841, 2.321], [0.112, 9.282, 8.42], [3.198, 3.038, 8.887], [5.5, 6.514, 9.359], [0.662, 6.975, 5.619], [3.715, 7.943, 6.846], [4.763, 6.333, 4.235]]}}, "run_times": ["melt and quench on the learned potential PET-MAD-S 1.6 (with VASP's single points, to correct its pressure), 6 runs (98 to 103 atoms): 3,134 to 9,835 s each on 4 vCPUs (AMD EPYC, Intel Xeon).", "r²SCAN+rVV10 relaxation in VASP, 6 runs (98 to 103 atoms): 296 to 1,235 s each on 16 vCPUs (AMD EPYC, Intel Xeon).", "r²SCAN response to a field in VASP, 4 runs (98 to 103 atoms): 1,962 to 3,588 s each on 16 vCPUs (AMD EPYC, Intel Xeon).", "r²SCAN+rVV10 force constants in VASP, 4 runs (98 to 103 atoms): 579 to 871 s each on 16 vCPUs (AMD EPYC).", "r²SCAN+rVV10 elastic constants in VASP, with no result: 964 s on 16 vCPUs (AMD EPYC).", "HSE06 levels in VASP, 4 runs (98 to 103 atoms): 255 to 598 s each on 16 vCPUs (AMD EPYC).", "r²SCAN optical spectrum in VASP, 4 runs (98 to 103 atoms): 699 to 2,166 s each on 16 vCPUs (AMD EPYC, Intel Xeon).", "r²SCAN+rVV10 elastic constants in VASP, 5 runs (98 to 100 atoms): 1,048 to 1,892 s each on 16 vCPUs (AMD EPYC)."]}